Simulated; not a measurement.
{"formula": "Ba2Au6AlSi", "space_group": "Immm", "property": "orbital make-up of the electronic states", "method": {"name": "r²SCAN, with Löwdin's projections of the states", "program": "our DFT code", "known_error": "In our tests on 61 crystals, our DFT code and VASP agreed within 0.05 eV on a centre and 1 point on a share nine times in ten, but another choice of orbitals often changes a share by 10 to 60% of itself, and typically moves a centre by 0.1 eV, or by 0.3 for an early metal's d and 0.7 for a metal's p."}, "notes": ["Our DFT code projects the states on free atoms' orbitals, made orthogonal by Löwdin's method, and our own script averages over energy, so counts and shares are approximate.", "A shell's centre is the mean energy of the middle 80% of its filled states, over all its element's atoms, and its marks are the means around their 10% and 90% points. Its count includes its share of the bonds, so a formally empty shell has one too.", "Energies are from the Fermi level, and states are counted down to −12 eV, or −17 for Ba 5p, Al 3p and Si 3p. A shell may have gaps between its marks, so its centre is a mean and needn't be a level. Weight in a distant band can pull a mark far out, and the centre too.", "Densities of states are of both spins, and are converged to about 5%, except beside narrow peaks and in dips. Those at the Fermi level are averaged over about 0.1 eV, so beside a steep edge they take in its tail.", "The empty d shell of Ba is projected on for the shares, and not for the counts.", "The d shell of Ba is wide enough to take in part of the neighbours' states, so its weight at the Fermi level can be too high.", "These states are calculated without spin–orbit coupling, which would split Au 5d and Ba 5p."], "caution": "Some of these results are doubtful; see the notes after them.", "values": {"filled_shells": {"Ba 5p": {"electrons_per_atom": 6.0, "centre_eV": -14.16, "lower_mark_eV": -14.3, "upper_mark_eV": -14.1}, "Au 5d": {"electrons_per_atom": 9.7, "centre_eV": -4.77, "lower_mark_eV": -6.2, "upper_mark_eV": -3.7}, "Al 3p": {"electrons_per_atom": 2.9, "centre_eV": -3.26, "lower_mark_eV": -6.6, "upper_mark_eV": -0.6}, "Si 3p": {"electrons_per_atom": 3.3, "centre_eV": -4.12, "lower_mark_eV": -7.3, "upper_mark_eV": -0.8}}, "states_at_the_fermi_level_per_eV_per_atom": 0.3, "mean_states_per_eV_per_atom_in_ranges_from_the_fermi_level": {"−1.5 to 0 eV": 0.25, "−0.3 to 0 eV": 0.28, "0 to 0.3 eV": 0.34, "0 to 1.5 eV": 0.46}, "shares_at_the_fermi_level_percent": {"Ba 5d": 28, "Al 3p": 12, "Si 3p": 11, "Au 5d": 10, "the rest": 40}, "states_at_the_fermi_level_per_eV_per_atom_of_its_element": {"Ba 5d": 0.41, "Au 5d": 0.047, "Al 3p": 0.35, "Si 3p": 0.34}}, "structure": {"cell": {"a": 6.859, "b": 7.03, "c": 10.167}, "sites": [["Ba", "4i", 0, 0, 0.2115], ["Au", "4j", 0.5, 0, 0.2544], ["Au", "8n", 0.2945, 0.2983, 0], ["Al", "2b", 0, 0.5, 0.5], ["Si", "2d", 0.5, 0, 0.5]], "relaxed_in": "r²SCAN", "starting_structure": "a calculated one from the Alexandria database"}, "ground_state": {"method": "r²SCAN", "program": "our DFT code", "energy_above_hull_meV_per_atom": 72, "magnetic_order": "none"}, "notes_on_the_results": {"notes": ["Within 1.5 eV of the Fermi level the density of states, per eV and atom and averaged over about 0.1 eV, is highest (0.57) at +1.00 eV. Within 1.5 eV of the Fermi level it is lowest (0.22) at −1.45 eV.", "The rest of the states lies in shells that aren't named, such as most elements' outer s, or in no orbital, as between the atoms. At the Fermi level it is so large that the named shells are a poor description. Most metals' empty p shells aren't projected on, so their neighbours' counts and shares take in part of that weight."]}, "run_times": {"this_property": ["Our DFT code, r²SCAN single point with density of states, 2 runs (10 atoms, 7×7×7 k-mesh, 13×13×13 k-mesh for the density of states): 45 s each on 16 vCPUs (AMD EPYC).", "Of these, the runs added for the analysis of the shells (methods run: r²SCAN) used 12 vCPU-minutes.", "Of these, the runs added for the analysis of the Fermi level (methods run: r²SCAN) used 12 vCPU-minutes.", "A calculation may also rest on runs that weren't added for it."]}}